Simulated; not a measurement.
{"formula": "Ba2Au6InSi", "space_group": "R-3m", "property": "optical response and colour of a metal", "method": {"name": "r²SCAN", "program": "dft", "known_error": "In our tests on 21 metals, its reflectance near 633 nm missed the measured one by 4 percentage points in the median, but by 19 to 28 in copper, TiN and AuAl₂, and in an earlier test by 38 in VN."}, "notes": ["The spectrum is that of independent particles, without local fields or spin–orbit coupling. The free electrons' damping isn't calculated, but taken as 0.1 eV. The transitions between bands are smeared by 0.1 eV, and their lifetimes, which would smooth peaks and dips, are left out.", "A reflectance is a flat surface's at normal incidence, and the colour is that of its mirror reflection in daylight. They and ε are means over polarisations. The film is free-standing and has that mean ε, and the sunlight is AM1.5G. The sphere is far smaller than the wavelength, and a value for a range is a mean over photon energy.", "r²SCAN puts the filled d bands of Au too high, so any transitions from them begin too low, in a true metal by some tenths of an eV.", "The lowest plasmon is taken as the first energy at which ε₁ rises through zero with an ε₂ under 2, or under 5 if that zero is sharp. The strongest peak of energy loss can lie far higher. Over 8 eV ε₁ often grazes zero, so the plasmon can be many eV wide, and another zero could have counted. Its energy hasn't been tested against measurement."], "values": {"unscreened_plasma_energy_of_free_electrons_eV": 3.94, "least_unscreened_plasma_energy_over_polarisations_eV": 3.27, "polarisation_of_plasmon_and_onset": "across c", "lowest_plasmon_eV": 9.2, "interband_onset_eV": null, "reflectance_percent": {"450 nm": 48, "550 nm": 58, "633 nm": 62, "650 nm": 63}, "permittivity_at_633_nm": {"ε1": -8.4, "ε2": 14}, "interband_ε2": {"0.5 eV": 83, "0.75 eV": 49, "1 eV": 32, "1.25 eV": 21, "1.5 eV": 22, "2 eV": 13, "3 eV": 7.7, "5 eV": 4.8}, "plasmonic_quality_−ε1/ε2_at_633_nm": 0.61, "colour_CIELAB": {"L*": 80, "a*": 2, "b*": 8, "C*": 8}, "sunlight_absorbed_by_an_opaque_piece_percent": 38, "daylight_through_a_10_nm_film_percent": 36, "width_of_hyperbolic_range_eV": 0.0, "absorption_of_a_small_sphere_in_water_um2_per_um3": {"400 to 700 nm": 26, "700 to 1350 nm": 5.8}, "mean_interband_ε2_from_800_to_2500_nm": 37}, "structure": {"cell": {"a": 6.785, "c": 18.81}, "sites": [["Ba", "6c", 0, 0, 0.2835], ["Au", "18h", 0.1445, 0.8555, 0.1134], ["In", "3a", 0, 0, 0], ["Si", "3b", 0, 0, 0.5]], "relaxed_in": "r²SCAN", "starting_structure": "a calculated one from the Alexandria database"}, "ground_state": {"method": "r²SCAN", "program": "dft", "energy_above_hull_meV_per_atom": 58, "magnetic_order": "none"}, "notes_on_the_results": {"notes": ["The free electrons' plasma energy is 3.94 eV (4.2 across c and 3.3 along c). The plasmon is given for light polarised across c, where the crystal conducts best. That polarisation's ε₁ first rises through zero at 6.58 eV, but with an ε₂ of 2.8 that is too damped to count as a plasmon. With such a loss a zero counts only if its width is under a fifth of its energy, and this one's width is 2.52 eV. The lowest zero that is sharp, or has little loss, is the plasmon at 9.20 eV.", "For light polarised across c, the ε₂ of the transitions between bands is already over 1 at 0.3 eV, the lowest energy that is looked at, so no onset is given. A clear window, in which it stays under 1 just above the plasmon, is looked for only where the plasmon lies under 5 eV.", "At 633 nm, depending on the polarisation, it reflects 64% across c and 58% along c, a contrast of 6 points.", "The absorption of a small sphere of it in water has no strong, clear peak between 0.5 and 5 eV, but rises to 83 μm² per μm³ by 5 eV. The sphere's plasmon needs ε₁ near −3.5 and a small ε₂.", "From 5.70 eV to 6.15 eV, ε₁ is negative for one polarisation and positive for another, and that is the widest of several such stretches. But to count as hyperbolic it has to be larger in size than ε₂ in both, and no such range is 0.05 eV wide. Within that stretch it comes nearest at 5.84 eV, where ε is −0.50 + 3.4i across c and 0.33 + 4.0i along c."]}, "run_times": {"this_property": ["r²SCAN single point with independent-particle optics (10 atoms, 320 k-points, 158 bands, k·p interpolation between the k-points): 1.9 min on 4 vCPUs (AMD EPYC)."]}}